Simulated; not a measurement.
{"formula": "Fe3IrP2", "space_group": "Pmc2_1", "property": "magnetic moments under pressure", "method": {"name": "r²SCAN, from cells of slightly less and more volume with the shape and atoms relaxed, at 0 K", "program": "dft", "known_error": "In our tests of r²SCAN on three strongly magnetic metals, the net moment's fall with pressure was within 12% of the measured one in two of them, but three times too small in YFe₂, and in 29 crystals whose d ln m/d ln V was 1 or more, another meta-GGA found no magnetic order in half, and typically differed by a factor of two in the rest."}, "notes": ["The values leave out spin–orbit coupling.", "The remaining notes are on the crystal's structure and ground state.", "r²SCAN puts the magnetic metals Cr, Fe and Co too low in energy beside many of their compounds, so one that has been made can seem unstable, most of all where that element is among its competing phases.", "r²SCAN can give a metal moments that are too large, or that the real one lacks, and can choose the wrong order."], "structure": {"cell": {"a": 3.683, "b": 6.557, "c": 5.72}, "sites": [["Fe", "2a", 0, 0.0806, 0], ["Fe", "2a", 0, 0.3178, 0.3916], ["Fe", "2b", 0.5, 0.1851, 0.674], ["Ir", "2b", 0.5, 0.4096, 0.0576], ["P", "2a", 0, 0.3608, 0.772], ["P", "2b", 0.5, 0.122, 0.2986]], "relaxed_in": "r²SCAN", "starting_structure": "a calculated one, made by putting other elements into a structure from the Materials Project or the Crystallography Open Database and relaxing it with the learned potential PET-OMat"}, "values": {"log_moment_slope_with_log_volume": 1.44, "hydrostatic_bulk_modulus_GPa": 221}, "ground_state": {"method": "r²SCAN", "program": "dft", "energy_above_hull_meV_per_atom": 129, "magnetic_order": "antiferromagnetic"}, "notes_on_the_results": {"notes": ["With 2% less and more volume (steps of 0.02 in ln V), and the shape and atoms relaxed, in the same magnetic order, the pressure changes by +4.66 and −4.17 GPa, which is a bulk modulus of 221 GPa. Each 1% of volume changes a by 0.37%, b by 0.28% and c by 0.35%.", "The integral of the spin density's size, which is 0.84 μB per atom, changes by −2.86% when squeezed and by +2.91% when stretched, so d ln m/d ln V is 1.44."]}, "run_times": {"this_property": ["r²SCAN relaxation in a fixed cell, 6 runs (24 atoms, 320 k-points, spin-polarised): from 95 s (1 step) to 3.9 min (5 steps) on 16 vCPUs (AMD EPYC), summing to 17 min."]}}